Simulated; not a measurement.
{"formula": "CeNi2As2", "space_group": "P4/nmm", "property": "relaxed structure and formation energy", "method": {"name": "r²SCAN", "program": "dft", "known_error": "On compounds other than oxides and halides in our tests, it missed measured formation enthalpies by 0.06 eV per atom and volumes by 1.6% on average."}, "notes": ["A learned potential took the relaxation's first steps, and DFT finished it. No distortion of lower symmetry was looked for, except any that an order of spins or orbitals brings, so the crystal may be unstable against one.", "The hull is built from a list of measured and predicted phases of these elements, in the same method. Most of those were relaxed by a learned potential and then loosely by DFT, which in a few left the potential's cell as it was.", "In our tests the cohesive energies of 22 transition metals missed by 0.4 eV per atom on average, and a compound carries its elements' errors in proportion.", "The states at the Fermi level are averaged over about 0.1 eV.", "A label such as Ni1 counts that element's sites, in the structure's order.", "The formation energy is relative to fcc Ce, ferromagnetic fcc Ni and black As (not its usual form).", "r²SCAN leaves the 4f electron of trivalent Ce at the Fermi level, which can make an insulator a metal. A partly filled 4f shell has several states in r²SCAN, and a calculation can end in one that is up to 0.1 eV per atom above the lowest.", "r²SCAN can give a metal moments that are too large, or that the real one lacks, and can choose the wrong order.", "The moment on Ce is the spin alone, without the orbital moment, which opposes the spin and is usually larger."], "caution": "Some of these results are doubtful; see the notes after them.", "values": {"formation_energy_eV_per_atom": -0.903, "energy_above_hull_meV_per_atom": 0, "cohesive_energy_eV_per_atom": 4.71, "band_gap_eV": 0.0, "states_at_fermi_level_per_eV_per_atom": 0.63, "unenhanced_sommerfeld_coefficient_mJ_per_K2_per_mol_of_atoms": 1.48, "density_g_per_cm3": 8.17, "volume_Å3_per_atom": 16.55, "magnetic_order": "antiferromagnetic", "kind_of_order_is_decided_in_this_method": true, "net_moment_μB_per_formula_unit": 0.0, "dimensions_of_bonding": 3, "is_polar": false, "nearest_neighbours_Å": {"Ni–As": 2.37, "Ce–Ni": 3.11}, "neighbours": {"Ce": "9 Ni (4 at 3.11, 4 at 3.25 and 1 at 3.43 Å) and 8 As (4 at 3.17 and 4 at 3.18 Å) [1 more As at 3.48 Å]", "Ni1": "4 As at 2.43 Å, 4 Ni at 2.98 Å and 4 Ce at 3.11 Å [NiAs₄ tetrahedron, angles 104 to 121°]", "Ni2": "5 As (4 at 2.37 and 1 at 2.38 Å) and 5 Ce (4 at 3.25 and 1 at 3.43 Å) [distorted NiAs₅ square pyramid]", "As1": "4 Ni at 2.37 Å and 4 Ce at 3.17 Å", "As2": "5 Ni (1 at 2.38 and 4 at 2.43 Å) and 4 Ce at 3.18 Å"}, "lowest_mixture_of_other_formulas": [{"formula": "CeNi5As3", "space_group": "Cmcm", "share_of_atoms": 0.5, "formation_energy_eV_per_atom": -0.604, "structure_is_from": "Alexandria"}, {"formula": "CeAs", "space_group": "Fm-3m", "share_of_atoms": 0.289, "formation_energy_eV_per_atom": -1.752, "structure_is_from": "the Materials Project"}, {"formula": "Ni11As8", "space_group": "P4_12_12", "share_of_atoms": 0.211, "formation_energy_eV_per_atom": -0.309, "structure_is_from": "the Materials Project"}], "energy_above_that_mixture_meV_per_atom": -29}, "structure": {"origin_choice": 2, "cell": {"a": 4.221, "c": 9.289}, "sites": [["Ce", "2c", 0.25, 0.25, 0.2459], ["Ni", "2a", 0.75, 0.25, 0], ["Ni", "2c", 0.25, 0.25, 0.6151], ["As", "2b", 0.75, 0.25, 0.5], ["As", "2c", 0.25, 0.25, 0.8709]], "relaxed_in": "r²SCAN", "before_relaxation": {"source": "a calculated one from the Materials Project", "space_group": "P4/nmm", "origin_choice": 2, "cell": {"a": 4.22, "c": 9.299}, "sites": [["Ce", "2c", 0.25, 0.25, 0.2459], ["Ni", "2a", 0.75, 0.25, 0], ["Ni", "2c", 0.25, 0.25, 0.6156], ["As", "2b", 0.75, 0.25, 0.5], ["As", "2c", 0.25, 0.25, 0.8709]]}}, "measured": ["Measurements find no magnetic order, on a polycrystal (quoted by Luo et al., arXiv:1208.3843, 2012)."], "notes_on_the_results": {"notes": ["One compound that might be among its lowest competing phases, Ce₆Ni₂₀As₁₃ (from the Materials Project, space group P-6, with 39 atoms in its primitive cell), went uncalculated, so the energy above the hull may be too low.", "Through its 8 As, Ce shares faces with 4 Ce and 5 Ni, edges with 4 Ce and 4 Ni, and corners with 4 Ce and 12 Ni. Through its 4 As, Ni1 shares edges with 4 Ce and 4 Ni, and corners with 8 Ce and 8 Ni (Ni–As–Ni 120 to 121°). Through its 5 As, Ni2 shares faces with 5 Ce, edges with 4 Ni, and corners with 4 Ce and 8 Ni (Ni–As–Ni 120 to 126°).", "Learned potentials relaxed some other structures of this formula and put them higher, and DFT didn't calculate them, so one may still be lower. The nearest is in space group I4/mmm, and is estimated to lie about 45 meV per atom higher.", "The relaxed crystal is itself among the listed phases, one from the Materials Project, and the Materials Project or the COD lists a sample in its space group.", "In its magnetic order, a distortion strains the crystal by up to 0.6% and shifts atoms by up to 0.03 Å, which is averaged out in the structure that is given."]}, "run_times": {"relaxation_and_ground_state": ["r²SCAN single point, 7 runs (10 atoms): from 32 s (294 k-points, light settings) to 2.4 min (294 k-points, spin-polarised, light settings) on 4 vCPUs (AMD EPYC), summing to 11 min.", "r²SCAN single point, 10 runs (spin-polarised): from 54 s (20 atoms, 150 k-points, light settings) to 6.2 min (20 atoms, 192 k-points, light settings) on 16 vCPUs (AMD EPYC), summing to 25 min.", "r²SCAN relaxation, 5 runs (spin-polarised): from 81 s (10 atoms, 256 k-points, 5 steps) to 16 min (20 atoms, 300 k-points, 4 steps) on 16 vCPUs (AMD EPYC), summing to 39 min.", "r²SCAN single point with band energies (20 atoms, 300 k-points, bands at 206 k-points, spin-polarised): 6.7 min on 16 vCPUs (AMD EPYC).", "Together these used 20 vCPU-hours."]}}